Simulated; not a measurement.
{"material": "amorphous SiO₂/largely crystalline HfO₂ with an oxide layer of 75% Ti and 25% Sr", "family": "dipole layers between amorphous silica and largely crystalline hafnia", "design": {"dopant": "Ti", "codopant": "Sr", "share": 25}, "added_cations_1e14_per_cm2": {"Sr": 1.81, "Ti": 5.44}, "method": "Learned potentials made this structure. NEP89 quenched the two films, and PET-MAD relaxed them, and then, with every mass set to 25 u, melted the middle of the stack at 5000 K, held it at 3200 K for 4.5 ps, cooled it to 1400 K in 9 ps and then to 100 K, and relaxed it. r²SCAN at 500 eV (PAW, Γ point, dipole correction) then relaxed it for up to 12 steps, towards 0.12 eV/Å. Atoms tagged 0 stayed where the potentials put them, and those tagged 2 moved as one body. The undoped stacks' and crystalline oxides' values were calculated beforehand in the DFT code, with the same PAW files. A threshold shift is the vacuum step of a blank, which is the same stack with a layer of HfO₂, less this stack's.", "check_against_measurements": "This method missed its check: for six elements, differences between mean shifts were 0.32 V off, where 0.25 was allowed and predicting no change gives 0.44. That supports a large change's direction, and not its size. The other quantities are unchecked. Measured with Sr alone, in other stacks: the most negative of five caps of unknown dose (Kirsch et al., Applied Physics Letters, 2008), whose shifts were 0.25 to 0.6 V in size (Sivasubramani et al., VLSI Symposium 2007). Measured with Ti alone, in other stacks: about +0.25 V for 1 nm of its oxide (Maeng et al., Applied Physics Letters 96, 082905, 2010).", "limits": "There is no silicon channel, gate metal or fixed charge, and the layer was put at the interface by hand. The potentials have no explicit long-range electrostatics. PET-MAD's energies favour large dipoles more than r²SCAN's do, so it probably exaggerates differences between layers. The slab's free faces can set its gap. The melt's height is fixed by an assumed volume for each oxide, which the added thickness mostly repeats.", "note": "This is one small glass. Its step scatters from glass to glass by 0.6 to 1.2 V, depending on the layer, so only the mean of many is a prediction. A state's shares are as the DFT code divides it among the atoms, and another division would give other shares.", "zero_of_the_shifts": "The blank only adds HfO₂ to HfO₂, which should shift nothing, yet its vacuum step lies 0.26 ± 0.05 V from that of the stack with no layer, for an unknown cause. So the zero of these shifts is unsure by about that much, and those from the blank were mostly more negative than the measured ones.", "threshold_shift_of_all_cells_V": {"mean": -0.443, "standard_error": 0.079, "cells": 128, "mean_from_the_stack_with_no_layer": -0.178}, "r2SCAN": {"vacuum_step_hafnia_less_silica_eV": 0.871, "slab_gap_eV": 3.189, "highest_filled_state_shares": {"O": 0.94, "Si": 0.01, "Hf": 0.02, "Ti": 0.03, "Sr": 0.0}, "lowest_empty_state_shares": {"O": 0.19, "Si": 0.01, "Hf": 0.0, "Ti": 0.8, "Sr": 0.0}, "threshold_shift_V": -1.325, "largest_force_left_eV_per_angstrom": 0.089, "dopants": {"Sr": {"effective_coordination_number": 5.7, "oxygen_bond_angstrom": 2.584, "share_of_its_oxygens_on_Si": 0.42, "share_of_its_oxygens_on_Hf": 0.33}, "Ti": {"effective_coordination_number": 4.04, "oxygen_bond_angstrom": 1.868, "share_of_its_oxygens_on_Si": 0.39, "share_of_its_oxygens_on_Hf": 0.48}}, "Si_O_Si_bridges": 41, "oxygens_on_one_Si": 13, "O_O_bonds": 0}, "structure_from_the_learned_potentials": {"cell_angstrom": [10.5, 10.5, 29.0], "elements": "O O Si Si Si O O O Si O O Si O O Si O Si O Si Si O O O O O Si O Si O O O O Si O Si Si O O Si O O O O Si O O O O O O Si O O Si O O O O O O Si O Si O Si Si O O O Si Si O O O O O O O Hf O O Hf O Hf O Hf Hf O Hf O Hf Hf O O Hf O O O Hf O O O O O O Hf O O Hf O O Hf O O Hf O Hf O Hf O Hf Hf Hf O Hf O Hf O O O Hf O O O O O O O O O Hf O O Hf O Ti O O Ti Ti O Ti O Ti O O Sr O O O O Ti Sr O O O", "tags": "1110001110011001101110100001111000000010001001111010111100111110101110002211112111212211122112112221222112211121111121111221221112121211221111121111111111111111111111", "positions_angstrom": [[5.394, 7.855, 15.043], [9.723, 0.378, 10.664], [1.88, 6.034, 11.226], [5.177, 0.056, 6.783], [10.236, 8.836, 7.169], [8.065, 0.122, 8.482], [2.277, 2.0, 12.666], [3.688, 0.414, 10.164], [6.748, 1.967, 12.101], [1.141, 4.42, 7.563], [4.697, 5.555, 5.603], [1.442, 2.91, 11.654], [10.349, 2.671, 11.817], [2.021, 5.082, 5.198], [1.091, 3.98, 5.996], [1.134, 6.85, 12.401], [3.863, 8.466, 14.86], [6.965, 6.523, 6.746], [8.993, 9.886, 9.617], [4.651, 4.092, 9.13], [1.297, 6.108, 9.669], [5.476, 10.496, 8.346], [8.091, 6.745, 9.137], [4.266, 1.364, 6.384], [8.49, 2.088, 6.754], [3.159, 6.142, 5.728], [2.283, 10.496, 5.413], [5.182, 0.879, 9.649], [1.902, 4.467, 11.756], [1.773, 2.39, 10.13], [5.171, 4.693, 10.481], [9.384, 10.019, 6.373], [2.674, 8.983, 5.926], [4.204, 9.258, 6.504], [2.622, 1.268, 6.396], [8.585, 3.684, 6.41], [8.774, 4.814, 7.59], [2.877, 6.382, 7.316], [2.809, 1.52, 9.346], [6.706, 0.15, 6.177], [2.934, 7.616, 5.045], [1.292, 8.655, 6.758], [8.176, 1.351, 12.56], [8.154, 0.487, 6.904], [1.854, 2.555, 5.818], [8.033, 8.904, 10.468], [3.12, 4.424, 8.988], [6.854, 3.54, 12.094], [5.297, 5.869, 12.711], [9.471, 7.399, 6.976], [5.217, 1.349, 14.635], [7.084, 4.106, 5.819], [5.843, 7.3, 10.44], [9.711, 1.168, 12.076], [6.359, 1.293, 10.612], [3.431, 8.848, 16.358], [10.009, 3.853, 5.564], [5.543, 4.683, 7.966], [3.008, 7.181, 14.255], [7.93, 6.525, 11.786], [7.489, 7.358, 10.51], [3.383, 6.586, 11.027], [1.379, 7.332, 13.974], [2.164, 1.002, 7.956], [4.943, 6.174, 11.216], [2.068, 5.464, 8.379], [0.049, 0.626, 13.338], [4.42, 2.377, 9.111], [5.563, 1.429, 13.035], [8.352, 6.4, 7.609], [6.032, 5.204, 6.493], [10.206, 9.215, 8.75], [9.385, 3.272, 22.311], [1.879, 10.133, 21.692], [9.675, 4.439, 16.773], [3.566, 2.304, 17.332], [3.619, 1.675, 14.743], [2.339, 10.197, 18.572], [3.321, 8.533, 22.14], [7.857, 6.878, 18.905], [10.227, 4.954, 20.101], [9.099, 8.392, 18.195], [9.963, 8.616, 23.955], [5.882, 3.654, 20.97], [1.909, 1.538, 23.617], [3.09, 1.496, 21.954], [7.106, 9.038, 15.471], [5.075, 5.685, 21.029], [5.872, 3.225, 17.27], [4.138, 3.315, 22.107], [8.696, 1.353, 22.106], [0.637, 0.107, 19.833], [2.876, 7.974, 20.23], [6.82, 4.689, 22.851], [5.958, 10.414, 21.088], [8.776, 0.768, 15.858], [9.776, 6.966, 22.07], [7.222, 7.679, 23.882], [5.947, 6.553, 22.93], [2.323, 1.709, 20.065], [9.89, 10.108, 21.816], [1.514, 3.488, 21.817], [1.99, 8.584, 23.771], [7.001, 1.899, 21.212], [5.004, 3.81, 19.101], [0.636, 6.859, 23.53], [1.733, 6.748, 21.832], [9.406, 10.445, 18.735], [6.222, 7.478, 19.916], [2.478, 5.004, 20.118], [1.902, 4.963, 23.84], [4.003, 0.963, 18.763], [5.915, 2.622, 15.356], [0.67, 2.007, 18.102], [8.03, 0.902, 17.669], [7.884, 2.905, 17.912], [8.729, 5.176, 22.072], [7.672, 4.453, 20.298], [0.971, 3.308, 19.766], [4.765, 1.519, 20.484], [1.062, 6.711, 19.778], [3.033, 5.109, 22.131], [0.521, 3.321, 23.511], [4.899, 6.951, 18.374], [8.392, 8.476, 22.477], [9.905, 1.356, 23.799], [3.392, 8.466, 18.296], [7.63, 7.206, 16.167], [4.879, 9.584, 19.3], [7.389, 10.269, 22.475], [3.69, 5.237, 18.404], [9.926, 5.147, 23.852], [10.019, 8.883, 16.499], [5.406, 8.324, 21.693], [7.442, 6.833, 21.5], [1.275, 0.903, 15.552], [3.951, 6.699, 23.192], [4.317, 10.457, 22.378], [4.44, 4.894, 16.56], [5.934, 1.271, 17.967], [8.561, 4.977, 18.489], [7.392, 9.124, 20.209], [10.171, 1.79, 20.512], [0.697, 10.206, 23.405], [6.469, 5.169, 14.696], [6.17, 6.175, 16.068], [6.834, 5.038, 17.416], [1.418, 3.744, 15.521], [10.024, 9.859, 15.002], [7.37, 5.145, 12.958], [1.783, 4.245, 17.922], [2.233, 0.61, 14.007], [0.952, 8.875, 14.15], [1.818, 2.417, 16.728], [3.476, 9.722, 13.865], [10.198, 6.466, 18.056], [9.567, 2.896, 14.84], [5.759, 10.486, 15.236], [2.231, 6.762, 18.036], [0.175, 8.511, 19.623], [0.725, 6.361, 15.102], [0.68, 5.346, 16.641], [3.92, 4.386, 14.191], [7.401, 9.438, 17.422], [8.581, 9.187, 14.178], [8.864, 4.699, 13.6]]}, "structure_after_r2SCAN": {"cell_angstrom": [10.5, 10.5, 29.0], "elements": "O O Si Si Si O O O Si O O Si O O Si O Si O Si Si O O O O O Si O Si O O O O Si O Si Si O O Si O O O O Si O O O O O O Si O O Si O O O O O O Si O Si O Si Si O O O Si Si O O O O O O O Hf O O Hf O Hf O Hf Hf O Hf O Hf Hf O O Hf O O O Hf O O O O O O Hf O O Hf O O Hf O O Hf O Hf O Hf O Hf Hf Hf O Hf O Hf O O O Hf O O O O O O O O O Hf O O Hf O Ti O O Ti Ti O Ti O Ti O O Sr O O O O Ti Sr O O O", "tags": "1110001110011001101110100001111000000010001001111010111100111110101110002211112111212211122112112221222112211121111121111221221112121211221111121111111111111111111111", "positions_angstrom": [[5.556, 7.849, 15.014], [9.757, 0.385, 10.642], [1.93, 6.027, 11.242], [5.177, 0.056, 6.783], [10.236, 8.836, 7.169], [8.065, 0.122, 8.482], [2.364, 2.011, 12.673], [3.698, 0.399, 10.164], [6.827, 1.962, 12.086], [1.141, 4.42, 7.563], [4.697, 5.555, 5.603], [1.487, 2.893, 11.677], [10.396, 2.646, 11.846], [2.021, 5.082, 5.198], [1.091, 3.98, 5.996], [1.242, 6.873, 12.427], [4.026, 8.457, 14.852], [6.965, 6.523, 6.746], [9.0, 9.891, 9.623], [4.652, 4.073, 9.126], [1.337, 6.121, 9.679], [5.476, 10.496, 8.346], [8.11, 6.751, 9.131], [4.266, 1.364, 6.384], [8.49, 2.088, 6.754], [3.159, 6.142, 5.728], [2.283, 10.496, 5.413], [5.193, 0.869, 9.662], [1.911, 4.458, 11.741], [1.79, 2.374, 10.141], [5.188, 4.626, 10.486], [9.384, 10.019, 6.373], [2.674, 8.983, 5.926], [4.204, 9.258, 6.504], [2.622, 1.268, 6.396], [8.585, 3.684, 6.41], [8.774, 4.814, 7.59], [2.877, 6.382, 7.316], [2.814, 1.502, 9.355], [6.706, 0.15, 6.177], [2.934, 7.616, 5.045], [1.292, 8.655, 6.758], [8.224, 1.286, 12.549], [8.154, 0.487, 6.904], [1.854, 2.555, 5.818], [8.034, 8.909, 10.464], [3.128, 4.41, 8.956], [6.999, 3.53, 12.03], [5.381, 5.796, 12.716], [9.471, 7.399, 6.976], [5.333, 1.359, 14.638], [7.084, 4.106, 5.819], [5.888, 7.242, 10.452], [9.766, 1.133, 12.084], [6.38, 1.286, 10.604], [3.608, 8.841, 16.353], [10.009, 3.853, 5.564], [5.543, 4.683, 7.966], [3.152, 7.178, 14.258], [8.022, 6.532, 11.778], [7.525, 7.352, 10.519], [3.447, 6.528, 11.022], [1.524, 7.348, 14.0], [2.164, 1.002, 7.956], [5.0, 6.11, 11.234], [2.068, 5.464, 8.379], [0.143, 0.576, 13.3], [4.424, 2.359, 9.096], [5.624, 1.484, 13.03], [8.352, 6.4, 7.609], [6.032, 5.204, 6.493], [10.206, 9.215, 8.75], [9.618, 3.26, 22.318], [2.112, 10.12, 21.7], [9.89, 4.429, 16.763], [3.776, 2.284, 17.338], [3.727, 1.641, 14.76], [2.551, 10.193, 18.586], [3.555, 8.52, 22.148], [8.057, 6.868, 18.897], [10.45, 4.934, 20.114], [9.294, 8.397, 18.228], [10.197, 8.604, 23.963], [6.112, 3.636, 20.975], [2.143, 1.525, 23.624], [3.324, 1.484, 21.962], [7.25, 9.038, 15.492], [5.305, 5.676, 21.036], [6.082, 3.221, 17.286], [4.372, 3.302, 22.114], [8.93, 1.341, 22.114], [0.862, 0.079, 19.858], [3.107, 7.966, 20.238], [7.054, 4.676, 22.859], [6.194, 10.4, 21.099], [9.019, 0.816, 15.88], [10.009, 6.954, 22.077], [7.456, 7.667, 23.889], [6.18, 6.54, 22.938], [2.561, 1.711, 20.069], [10.123, 10.095, 21.823], [1.748, 3.476, 21.825], [2.224, 8.572, 23.778], [7.235, 1.889, 21.218], [5.22, 3.807, 19.103], [0.869, 6.846, 23.538], [1.966, 6.736, 21.839], [9.623, 10.446, 18.766], [6.431, 7.457, 19.928], [2.701, 4.992, 20.119], [2.136, 4.951, 23.847], [4.23, 0.954, 18.78], [6.005, 2.647, 15.352], [0.884, 2.024, 18.083], [8.264, 0.912, 17.688], [8.097, 2.911, 17.92], [8.963, 5.164, 22.079], [7.89, 4.444, 20.29], [1.202, 3.292, 19.78], [5.002, 1.508, 20.493], [1.273, 6.696, 19.807], [3.266, 5.096, 22.139], [0.755, 3.308, 23.519], [5.109, 6.945, 18.381], [8.626, 8.463, 22.484], [10.139, 1.343, 23.806], [3.598, 8.464, 18.303], [7.789, 7.215, 16.174], [5.094, 9.581, 19.287], [7.622, 10.257, 22.482], [3.895, 5.237, 18.413], [10.159, 5.134, 23.859], [10.208, 8.88, 16.53], [5.64, 8.312, 21.701], [7.672, 6.826, 21.506], [1.407, 0.909, 15.519], [4.185, 6.687, 23.2], [4.551, 10.444, 22.386], [4.651, 4.884, 16.577], [6.158, 1.278, 17.974], [8.771, 4.971, 18.495], [7.611, 9.11, 20.197], [10.42, 1.776, 20.525], [0.931, 10.193, 23.412], [6.662, 5.158, 14.678], [6.361, 6.155, 16.064], [7.059, 5.03, 17.385], [1.66, 3.758, 15.506], [10.182, 9.868, 15.041], [7.515, 5.119, 12.946], [2.004, 4.246, 17.907], [2.36, 0.57, 13.999], [1.139, 8.905, 14.18], [2.037, 2.411, 16.722], [3.653, 9.709, 13.847], [10.405, 6.449, 18.072], [9.814, 2.916, 14.827], [5.934, 10.512, 15.217], [2.441, 6.761, 18.058], [0.39, 8.496, 19.639], [0.867, 6.37, 15.111], [0.885, 5.349, 16.663], [4.052, 4.342, 14.255], [7.612, 9.466, 17.416], [8.737, 9.198, 14.221], [9.026, 4.674, 13.536]]}, "run_times": ["melt and quench of 2 cells with the learned potential PET-MAD, 64 runs (166 atoms): 2,059 to 6,243 s each on 4 vCPUs (AMD EPYC, Intel Xeon).", "r²SCAN relaxation, 128 runs (166 atoms): 95 to 902 s each on 16 vCPUs (AMD EPYC, Intel Xeon).", "HSE06 single point, 4 runs (166 atoms): 474 to 616 s each on 16 vCPUs (AMD EPYC)."]}